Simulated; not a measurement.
{"formula": "ZnSb2F8", "space_group": "C2/m", "property": "effective masses", "method": {"name": "r²SCAN+rVV10 without spin–orbit coupling or phonons, as the bare bands' conductivity masses, averaged over each edge's carriers at 300 K", "program": "The DFT code and BoltzTraP2 26.3.1", "known_error": "In our tests against HSE06 with spin–orbit coupling, r²SCAN's mean masses were 8% off for the electrons of 12 semiconductors and 13% off for the holes of nine, which were mostly too light."}, "notes": ["The layers lie in the ab plane.", "A carrier's mass is the harmonic mean over directions.", "The distance to the next band is the least at one k-point, among the states within 0.1 eV of the edge.", "Spin–orbit coupling on its heavy atoms can change the masses markedly.", "Coordinates of k are in the reciprocal axes of the conventional cell.", "The remaining notes are on the crystal's structure and ground state.", "The gap of a halide in r²SCAN+rVV10 is typically 25 to 35% too narrow, by our tests."], "values": {"electron_mass_mₑ": 1.1, "electron_masses_by_direction_mₑ": {"along b": 0.66, "at 14° from [10−1]": 1.1, "at 19° from [101]": 4.2}, "electron_mass_within_layers_mₑ": 0.91, "electron_density_of_states_mass_mₑ": 2.2, "effective_density_of_conduction_states_at_300_K_per_cm3": 8.3e+19, "conduction_bottom_at": "near k = (0.05, 0.54, −0.01)", "distance_to_the_next_conduction_band_eV": 0.96, "hole_mass_mₑ": 2.0, "hole_masses_by_direction_mₑ": {"along b": 0.88, "at 14° from [101]": 5.6, "at 19° from [10−1]": 6.0}, "hole_mass_within_layers_mₑ": 1.5, "hole_density_of_states_mass_mₑ": 6.3, "effective_density_of_valence_states_at_300_K_per_cm3": 4e+20, "valence_top_at": "near k = (0.27, 0.46, −0.25)", "distance_to_the_next_valence_band_eV": 0.23}, "structure": {"cell": {"a": 9.212, "b": 6.92, "c": 5.092, "beta": 107.15}, "sites": [["Zn", "2a", 0, 0, 0], ["Sb", "4i", 0.337, 0, 0.688], ["F", "4i", 0.1293, 0, 0.7305], ["F", "4i", 0.3919, 0, 0.0964], ["F", "8j", 0.142, 0.1985, 0.229]], "relaxed_in": "r²SCAN+rVV10", "starting_structure": "a calculated one from the Alexandria database"}, "ground_state": {"method": "r²SCAN+rVV10", "program": "dft", "energy_above_hull_meV_per_atom": 24, "magnetic_order": "none"}, "run_times": {"this_property": ["r²SCAN+rVV10 single point with band energies, 5 runs (11 atoms, 60 k-points): from 5 s (bands at 97 k-points) to 14 s (bands at 264 k-points) on 16 vCPUs (AMD EPYC), summing to 51 s.", "r²SCAN+rVV10 single point with band energies (11 atoms, 60 k-points, bands at 2 k-points): 11 s on 4 vCPUs (AMD EPYC).", "BoltzTraP2, band interpolation and Boltzmann transport (11 atoms, 4 bands, 604 irreducible k-points): 6 s on 4 vCPUs (Intel Xeon).", "Together these used 15 vCPU-minutes."]}}